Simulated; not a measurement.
{"formula": "Ca2CrTaO6", "space_group": "I4/m", "property": "relaxed structure and formation energy", "method": {"name": "r²SCAN+U (U = 1 eV on Cr)", "program": "dft", "known_error": "On oxides and halides with a U in our tests, it missed measured formation enthalpies by 0.03 eV per atom and volumes by 1% on average. Its competing phases and elements may have used any of our builds. Put on one zero, their energies agreed within 0.13 meV per atom in nine of ten, but about one magnetic run in fifty ended in another state."}, "notes": ["A learned potential took the relaxation's first steps, and DFT finished it. No distortion of lower symmetry was looked for, except any that an order of spins or orbitals brings, so the crystal may be unstable against one.", "The values with spin–orbit coupling rest on a further run, with no atom moved and the spins started along c. All the others leave it out.", "The hull is built from a list of measured and predicted phases of these elements, in the same method. Most of those were relaxed by a learned potential and then loosely by DFT, which in a few left the potential's cell as it was.", "The energies of the metals with a U, and of O₂, F₂ and Cl₂, each have a shift that is fitted to measured formation enthalpies.", "A label such as O1 counts that element's sites, in the structure's order.", "The formation energy is relative to fcc Ca, Cr's fitted energy, bcc Ta and O₂'s fitted energy.", "Its gap is called direct or indirect in the zone of the magnetic cell, which is twice as large as the crystal's primitive cell and folds its bands.", "In our tests on oxides, the gap in r²SCAN with a U missed measured ones by 0.5 eV on average, and was about as often too wide as too narrow.", "r²SCAN+U can choose the wrong magnetic order, or give one to a crystal that really has none."], "values": {"formation_energy_eV_per_atom": -3.177, "energy_above_hull_meV_per_atom": 27, "band_gap_eV": 2.69, "gap_is_direct": false, "least_direct_gap_eV": 3.02, "density_g_per_cm3": 5.88, "volume_Å3_per_atom": 11.55, "magnetic_order": "antiferromagnetic", "kind_of_order_is_decided_in_this_method": true, "net_moment_μB_per_formula_unit": 0.0, "formation_energy_with_spin_orbit_eV_per_atom": -3.176, "band_gap_with_spin_orbit_eV": 2.69, "dimensions_of_bonding": 3, "is_polar": false, "nearest_neighbours_Å": {"Cr–O": 1.96, "Ta–O": 1.97, "Ca–O": 2.44}, "neighbours": {"Ca": "12 O (4 at 2.44, 4 at 2.71 and 4 at 3.09 Å) [distorted CaO₁₂ cuboctahedron]", "Cr": "6 O (2 at 1.96 and 4 at 1.98 Å) [CrO₆ octahedron]", "Ta": "6 O at 1.97 Å [TaO₆ octahedron]", "O1": "1 Cr at 1.96 Å, 1 Ta at 1.97 Å (Cr–O–Ta 180°) and 4 Ca at 2.71 Å", "O2": "1 Ta at 1.97 Å, 1 Cr at 1.98 Å (Ta–O–Cr 152°) and 4 Ca (2 at 2.44 and 2 at 3.09 Å)"}, "shortest_distances_of_other_pairs_Å": {"Ca–Cr": 3.35, "Ca–Ta": 3.35, "Ca–Ca": 3.84, "Cr–Ta": 3.84}, "lowest_mixture_of_other_formulas": [{"formula": "Ca4Ta2O9", "space_group": "P2_1/c", "share_of_atoms": 0.375, "formation_energy_eV_per_atom": -3.431, "structure_is_from": "the Materials Project"}, {"formula": "CaCr2O4", "space_group": "Pnma", "share_of_atoms": 0.35, "formation_energy_eV_per_atom": -2.708, "structure_is_from": "the Materials Project"}, {"formula": "Ca2Ta2O7", "space_group": "P2_1", "share_of_atoms": 0.275, "formation_energy_eV_per_atom": -3.422, "structure_is_by_analogy": true}], "energy_above_that_mixture_meV_per_atom": -1}, "structure": {"cell": {"a": 5.425, "c": 7.851}, "sites": [["Ca", "4d", 0, 0.5, 0.25], ["Cr", "2a", 0, 0, 0], ["Ta", "2b", 0, 0, 0.5], ["O", "4e", 0, 0, 0.2496], ["O", "8h", 0.1885, 0.3118, 0]], "relaxed_in": "r²SCAN+U (U = 1 eV on Cr)", "before_relaxation": {"source": "a calculated one from the Open Quantum Materials Database", "space_group": "I4/m", "cell": {"a": 5.436, "c": 7.872}, "sites": [["Ca", "4d", 0, 0.5, 0.25], ["Cr", "2a", 0, 0, 0], ["Ta", "2b", 0, 0, 0.5], ["O", "4e", 0, 0, 0.2499], ["O", "8h", 0.1854, 0.3161, 0]]}}, "notes_on_the_results": {"notes": ["Through its 12 O, Ca shares faces with 6 Ca, 4 Cr and 4 Ta, and corners with 12 Ca. Through its 6 O, Cr shares faces with 8 Ca, and corners with 6 Ta. Through its 6 O, Ta shares faces with 8 Ca, and corners with 6 Cr.", "The crystal lies 27 meV per atom above another structure of this formula, one from the Materials Project in space group P2_1/c. That structure has a formation energy of −3.204 eV per atom and 11.5 Å³ per atom, and is listed with 20 atoms in its primitive cell. On its own mesh of k-points, that structure's gap is 2.8 eV in r²SCAN+U (a full calculation may find another magnetic order, and a gap that differs by about 1 eV).", "Occupations of the d shells' natural orbitals, out of 1 for each spin, with U = 1 eV on Cr: Cr, majority 0.98 × 3, 0.30, 0.29 and minority 0.24 × 2, 0.10 × 3."]}, "run_times": {"relaxation_and_ground_state": ["The learned potential PET-OMat, first guess at the structure, which DFT may not use (10 atoms): 13 s on 4 vCPUs (AMD EPYC).", "r²SCAN+U single point, 11 runs: from 8 s (10 atoms, 75 k-points, light settings) to 26 s (20 atoms, 54 k-points, spin-polarised, light settings) on 4 vCPUs (AMD EPYC), summing to 2.6 min.", "r²SCAN+U single point, 2 runs (20 atoms, spin-polarised): 11 s (64 k-points, light settings) and 11 s (200 k-points) on 16 vCPUs (AMD EPYC).", "r²SCAN+U relaxation (10 atoms, 75 k-points, spin-polarised, 5 steps): 13 s on 4 vCPUs (AMD EPYC).", "r²SCAN+U single point with band energies, 2 runs (20 atoms, 200 k-points, spin-polarised): 13 s (bands at 25 k-points) and 21 s (bands at 55 k-points) on 16 vCPUs (AMD EPYC).", "r²SCAN+U single point with band energies (20 atoms, 36 k-points, bands at 12 k-points, spin-polarised): 20 s on 4 vCPUs (AMD EPYC).", "r²SCAN+U+SOC single point with band energies (20 atoms, 36 k-points, bands at 12 k-points): 20 s on 16 vCPUs (AMD EPYC).", "Together these used 34 vCPU-minutes."]}}